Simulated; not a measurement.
{"material": "amorphous Er₂Ti₂O₇ on 4H-SiC", "family": "amorphous insulators on GaN and silicon carbide", "design": {"channel": "4H-SiC", "host": "Ti", "guest": "Er", "share": 0.5, "nitrogen": 0}, "what": "one cell of amorphous Er₂Ti₂O₇", "formula": "Er18Ti18O63", "method": "Quenched from the melt with the learned potential PET-MAD, which also gave the vibrations, and relaxed with its cell in r²SCAN (our DFT code). The gap with vibrations is from one snapshot, so its difference from the gap at rest is noisy. A gap is at Γ. It passes over one filled level for every 20 anions, and up to as many empty ones that are spread over fewer than ten atoms. The optical permittivity is from r²SCAN in VASP.", "check_against_measurements": {"summary": "Barriers for holes were compared with 18 photoemission values from three groups, mostly of simple oxides on GaN. A change of insulator within one group's values was 0.63 eV off, against 1.03 eV for predicting no change, but among the metal oxides alone it was hardly better than predicting no change. Barriers for electrons failed the same check (1.6 eV off, no better than no change), and oxynitrides, the interface's own dipole and the other properties are unchecked.", "properties": {"barrier for holes": {"bar": "missed, with an error in a change of 0.63 eV, where 0.5 was allowed and predicting no change gives 1.03", "least_change_taken_as_resolved": "0.65 eV"}}, "failed": {"barrier for electrons": "an error in a change of 1.63 eV, against a bar of 0.50 and 1.60 for predicting no change"}}, "known_limit": "Against 12 measured cases on GaN and SiC, ten of this method's conduction edges were within about 0.8 eV, as often high as low. MgO's was about 3 eV too low, and that of an oxide of Al and Ti 1.5 eV too high. So a change in the barrier for electrons between insulators was no better than predicting none. Where our DFT code holds a lanthanide's 4f shell in the core, it uses pslibrary's PAW files with an added f projector. That projector was set by agreement with VASP, so a repeat in VASP isn't wholly independent.", "caveats": ["The learned potential treated Er as Y. DFT has Er with its 4f shell in the core, so the edges leave out any 4f levels.", "By our own rule, a cell is partly crystallised if its cations' strongest Bragg peak is over half a perfect crystal's. Glassy ones have 0.15 to 0.4 of it, and some lie between.", "The hybrid's gaps of these glasses can miss those of real films by about 2 eV either way. Silica's is 9.9 eV against a measured 8.9 (Afanas'ev and Stesmans, 2000), and MgO's barriers on GaN are 2.3 eV for holes and 0.1 for electrons, against a measured 1.2 and 2.8 (Supardan and colleagues, 2019)."], "quench_ps": 14.7, "partly_crystallised": false, "density_g_cm3": 6.431, "optical_permittivity_zz": 4.421, "gap_ev": {"r2scan": 3.556, "hse06": 4.847, "dielectric_dependent_pbe0": 5.385, "dielectric_dependent_pbe0_with_vibrations": 5.205}, "cations": {"Er": {"anions_around": 6.833, "median_bond_angstrom": 2.271}, "Ti": {"anions_around": 5.444, "median_bond_angstrom": 1.919}}, "largest_force_left_ev_angstrom": 0.05, "structure_from_learned_potential": {"lattice_angstrom": [[10.948, 0.0, 0.0], [0.0, 10.948, 0.0], [0.0, 0.0, 10.948]], "sites_fractional": [["Er", 0.613, 0.6596, 0.859], ["O", 0.7659, 0.3363, 0.6766], ["O", 0.9222, 0.5049, 0.2275], ["Ti", 0.6864, 0.063, 0.1223], ["Er", 0.5578, 0.3175, 0.3312], ["Ti", 0.6423, 0.4695, 0.6393], ["Ti", 0.5324, 0.0234, 0.5552], ["Er", 0.0333, 0.3276, 0.5485], ["O", 0.7168, 0.8141, 0.7782], ["O", 0.9324, 0.925, 0.7939], ["O", 0.5248, 0.7135, 0.2587], ["Ti", 0.7954, 0.5083, 0.361], ["O", 0.1094, 0.7637, 0.3997], ["O", 0.2135, 0.7104, 0.1703], ["O", 0.1201, 0.2291, 0.3839], ["Ti", 0.1085, 0.8348, 0.2454], ["Ti", 0.3146, 0.806, 0.7301], ["O", 0.4919, 0.3636, 0.6272], ["Er", 0.5559, 0.7367, 0.4566], ["Ti", 0.0369, 0.4341, 0.1297], ["O", 0.6929, 0.4385, 0.2383], ["O", 0.5582, 0.0468, 0.7146], ["O", 0.0318, 0.1171, 0.9354], ["O", 0.2816, 0.9032, 0.3226], ["Ti", 0.238, 0.3434, 0.3462], ["Er", 0.6374, 0.3782, 0.0381], ["O", 0.2438, 0.3974, 0.9755], ["O", 0.7586, 0.6723, 0.362], ["Ti", 0.2693, 0.0781, 0.6444], ["Er", 0.7369, 0.0103, 0.8196], ["Er", 0.3666, 0.5852, 0.2288], ["O", 0.7821, 0.2681, 0.9434], ["O", 0.9495, 0.8152, 0.1935], ["O", 0.8136, 0.0948, 0.6474], ["Er", 0.9917, 0.9845, 0.6125], ["Er", 0.4308, 0.0719, 0.8987], ["O", 0.5678, 0.4592, 0.8243], ["Er", 0.1507, 0.2481, 0.8532], ["O", 0.3548, 0.6756, 0.4197], ["O", 0.6066, 0.0272, 0.9748], ["Er", 0.0343, 0.6406, 0.549], ["O", 0.2838, 0.1561, 0.0156], ["O", 0.8203, 0.0723, 0.2466], ["O", 0.4015, 0.917, 0.0664], ["O", 0.4481, 0.7586, 0.795], ["Ti", 0.7559, 0.2179, 0.5551], ["Ti", 0.966, 0.1277, 0.3152], ["O", 0.6649, 0.7487, 0.0397], ["O", 0.189, 0.4388, 0.2188], ["O", 0.418, 0.8622, 0.5615], ["O", 0.0405, 0.5656, 0.0318], ["O", 0.6316, 0.9304, 0.2115], ["Ti", 0.3508, 0.313, 0.066], ["O", 0.0552, 0.3883, 0.7416], ["O", 0.6137, 0.2046, 0.1645], ["Ti", 0.433, 0.3597, 0.7818], ["Er", 0.1495, 0.5553, 0.8525], ["O", 0.7485, 0.5777, 0.719], ["O", 0.9869, 0.6175, 0.7505], ["O", 0.3383, 0.2375, 0.2397], ["O", 0.0014, 0.3509, 0.9718], ["O", 0.3004, 0.9713, 0.7812], ["O", 0.2194, 0.7483, 0.8794], ["O", 0.9062, 0.7503, 0.9358], ["O", 0.1673, 0.9061, 0.0768], ["O", 0.6134, 0.1644, 0.4776], ["Ti", 0.8761, 0.7591, 0.7648], ["O", 0.4735, 0.2769, 0.9445], ["Er", 0.2723, 0.054, 0.1877], ["Er", 0.8661, 0.4377, 0.8235], ["O", 0.1807, 0.4426, 0.4856], ["Er", 0.9894, 0.9223, 0.9893], ["O", 0.8812, 0.2335, 0.4474], ["Er", 0.7977, 0.8914, 0.3457], ["O", 0.0809, 0.0222, 0.2432], ["O", 0.97, 0.2552, 0.1768], ["O", 0.231, 0.6866, 0.6315], ["Ti", 0.9178, 0.2058, 0.0214], ["O", 0.6438, 0.9144, 0.4796], ["O", 0.189, 0.9291, 0.5816], ["Ti", 0.5398, 0.8062, 0.1243], ["O", 0.393, 0.4259, 0.3805], ["O", 0.3338, 0.2053, 0.7597], ["O", 0.3786, 0.1002, 0.5239], ["O", 0.9413, 0.9968, 0.4258], ["O", 0.1171, 0.1527, 0.6541], ["O", 0.6817, 0.4212, 0.472], ["O", 0.3129, 0.4686, 0.7564], ["Er", 0.8485, 0.6511, 0.0951], ["O", 0.8306, 0.0421, 0.0181], ["O", 0.9229, 0.4924, 0.4787], ["Er", 0.3523, 0.5215, 0.5607], ["O", 0.9193, 0.7927, 0.5969], ["O", 0.7564, 0.5268, 0.972], ["Ti", 0.2854, 0.7873, 0.0311], ["O", 0.4207, 0.684, 0.049], ["O", 0.5418, 0.5984, 0.5928], ["Ti", 0.2712, 0.8214, 0.4631], ["O", 0.4588, 0.4253, 0.1366]]}, "structure_after_r2scan": {"lattice_angstrom": [[10.835, 0.226, -0.164], [0.226, 10.882, -0.205], [-0.164, -0.205, 10.699]], "sites_fractional": [["Er", 0.5806, 0.6774, 0.8573], ["O", 0.7553, 0.3474, 0.6612], ["O", 0.9261, 0.4988, 0.2284], ["Ti", 0.6929, 0.049, 0.1239], ["Er", 0.5418, 0.3013, 0.3226], ["Ti", 0.6376, 0.4934, 0.6431], ["Ti", 0.5281, 0.0209, 0.5501], ["Er", 0.0305, 0.3393, 0.5489], ["O", 0.6983, 0.8121, 0.767], ["O", 0.9219, 0.9048, 0.7852], ["O", 0.5346, 0.7069, 0.2716], ["Ti", 0.7949, 0.5195, 0.3535], ["O", 0.1221, 0.7609, 0.3866], ["O", 0.2284, 0.7063, 0.1487], ["O", 0.1237, 0.2371, 0.3867], ["Ti", 0.1249, 0.8335, 0.2316], ["Ti", 0.2763, 0.8267, 0.7407], ["O", 0.4949, 0.3861, 0.6404], ["Er", 0.5665, 0.7294, 0.4794], ["Ti", 0.0303, 0.4182, 0.1251], ["O", 0.6911, 0.4158, 0.2628], ["O", 0.5532, 0.0519, 0.7142], ["O", 0.0325, 0.0939, 0.9204], ["O", 0.2926, 0.8982, 0.3209], ["Ti", 0.2395, 0.3462, 0.3483], ["Er", 0.6396, 0.3713, 0.0452], ["O", 0.2521, 0.3904, 0.9559], ["O", 0.7865, 0.6834, 0.3171], ["Ti", 0.2646, 0.0935, 0.6358], ["Er", 0.735, 0.0013, 0.8188], ["Er", 0.3784, 0.5887, 0.2292], ["O", 0.7776, 0.2478, 0.9294], ["O", 0.9679, 0.8145, 0.1711], ["O", 0.8165, 0.0918, 0.6571], ["Er", 0.9915, 0.9804, 0.621], ["Er", 0.4335, 0.0723, 0.8919], ["O", 0.5551, 0.471, 0.8654], ["Er", 0.148, 0.2333, 0.8536], ["O", 0.3717, 0.6725, 0.4254], ["O", 0.6072, 0.0123, 0.9727], ["Er", 0.0344, 0.648, 0.5244], ["O", 0.2849, 0.1544, 0.017], ["O", 0.8257, 0.0615, 0.2511], ["O", 0.4133, 0.914, 0.0829], ["O", 0.4124, 0.808, 0.8418], ["Ti", 0.7579, 0.2089, 0.5575], ["Ti", 0.9705, 0.1233, 0.3174], ["O", 0.6708, 0.7382, 0.0384], ["O", 0.1931, 0.4208, 0.2031], ["O", 0.4284, 0.872, 0.5599], ["O", 0.0353, 0.5472, 0.0234], ["O", 0.6434, 0.9233, 0.2194], ["Ti", 0.3496, 0.3101, 0.0662], ["O", 0.0481, 0.388, 0.7509], ["O", 0.6155, 0.195, 0.1602], ["Ti", 0.427, 0.3782, 0.7982], ["Er", 0.1347, 0.5546, 0.8478], ["O", 0.7486, 0.5782, 0.7491], ["O", 0.9972, 0.6263, 0.7174], ["O", 0.3516, 0.232, 0.2484], ["O", 0.0014, 0.3248, 0.9698], ["O", 0.2714, 0.9999, 0.7877], ["O", 0.1849, 0.7643, 0.871], ["O", 0.9015, 0.7305, 0.9211], ["O", 0.1826, 0.9088, 0.0703], ["O", 0.612, 0.1705, 0.4738], ["Ti", 0.8612, 0.7411, 0.7522], ["O", 0.4757, 0.2687, 0.9462], ["Er", 0.2812, 0.05, 0.191], ["Er", 0.8571, 0.4161, 0.8373], ["O", 0.1742, 0.4575, 0.4874], ["Er", 0.0014, 0.8982, 0.9736], ["O", 0.8811, 0.235, 0.4526], ["Er", 0.81, 0.885, 0.3607], ["O", 0.0918, 0.0224, 0.2429], ["O", 0.9626, 0.243, 0.174], ["O", 0.2315, 0.7036, 0.6202], ["Ti", 0.9169, 0.1822, 0.0141], ["O", 0.6481, 0.9111, 0.4797], ["O", 0.1922, 0.9287, 0.5875], ["Ti", 0.5517, 0.7986, 0.1376], ["O", 0.3914, 0.4278, 0.3877], ["O", 0.3307, 0.2183, 0.7508], ["O", 0.3727, 0.104, 0.5109], ["O", 0.9572, 0.9984, 0.4311], ["O", 0.1059, 0.1592, 0.6456], ["O", 0.6617, 0.5346, 0.4828], ["O", 0.3106, 0.4977, 0.7615], ["Er", 0.8555, 0.6506, 0.0962], ["O", 0.8371, 0.0219, 0.0144], ["O", 0.9144, 0.4959, 0.4786], ["Er", 0.3506, 0.5318, 0.5667], ["O", 0.901, 0.7961, 0.5644], ["O", 0.7779, 0.4943, 0.0025], ["Ti", 0.3066, 0.7918, 0.0129], ["O", 0.4366, 0.6763, 0.045], ["O", 0.5209, 0.6292, 0.6516], ["Ti", 0.2796, 0.8196, 0.4636], ["O", 0.4621, 0.4186, 0.1453]]}, "run_times": ["r²SCAN and HSE06 on the channel's crystal in our DFT code (8 atoms): 8 s on 16 vCPUs (Intel Xeon).", "melt, quench and vibrations of the glass with PET-MAD, 6 runs (99 atoms): 1,523 to 1,860 s each on 4 vCPUs (AMD EPYC).", "r²SCAN relaxation of the glass in our DFT code, 6 runs (99 atoms): 269 to 565 s each on 16 vCPUs (Intel Xeon).", "levels of the glass in our DFT code, once with HSE06 and twice with dielectric-dependent PBE0, 6 runs (99 atoms): 310 to 851 s each on 16 vCPUs (Intel Xeon).", "melt and quench of the insulator on the channel with PET-MAD, 10 runs (279 atoms): 729 to 2,580 s each on 16 vCPUs (AMD EPYC, Intel Xeon).", "r²SCAN relaxation of the stack in our DFT code, 10 runs (375 atoms): 301 to 792 s each on 16 vCPUs (Intel Xeon)."]}